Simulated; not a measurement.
{"series": "Core levels after a step on bare Ir(111): HY dissociates at a bond to H", "what_changes": "the molecule HY", "about": "These values are gathered from the members' own records, and the series may have further members that aren't given here. A pair of members is compared in the methods that have both. The methods disagree on it if two put it in opposite orders, each by more than any stated margin, and it's otherwise too close to tell if one is within that margin. Signs are counted likewise. A percentage is null where the mean size is within the margin. Agreement between methods doesn't show that they're right.", "quantities": [{"quantity": "shift from the substrate's own line, of a surface atom that the species has changed, in eV", "methods_and_checks": ["Plane-wave PAW DFT in VASP 6.6.1, as the difference of total energies with and without a core hole, corrected on a surface for the hole's periodic images. Each functional takes the same structure, which r²SCAN+rVV10 in our DFT code relaxed, mostly from a learned potential's proposal. Each element's binding energies are tied to one measured line, so the functionals' agreement on their size shows little, and it's their changes between members that test them. The runs have a frozen core, and on our test molecules r²SCAN's 2p shifts of Al, Si, P and S were on average 6 to 7% larger than all-electron PySCF's, by up to 0.6 eV, and some metals' were off by as large a share or more. A small shift whose initial- and final-state parts nearly cancel can be off by a larger one. A member with unlike atoms of an element gives the sort that its note names. Unless the quantity names an element, that atom can be of another element from one member to the next, as the one that binds comes first. Outside metals each face has its own zero, its vacuum level, so a change of binding energy between faces includes that of their potentials, and spectra wouldn't show it as it stands. Members can differ in their site and coverage, and their own records have the known errors."], "members": [{"member": "H₂", "note": "4f7/2 of surface Ir bonded to H and 9 Ir", "r²SCAN": -0.27, "RPBE": -0.27, "PBEsol": -0.29}, {"member": "H₂O", "note": "4f7/2 of surface Ir bonded to 9 Ir, and to O of the species", "r²SCAN": -0.21, "RPBE": -0.21, "PBEsol": -0.2}, {"member": "NH₃", "note": "4f7/2 of surface Ir bonded to 9 Ir, and to N of the species", "r²SCAN": -0.18, "RPBE": -0.18, "PBEsol": -0.18}, {"member": "N₂H₄", "note": "4f7/2 of surface Ir bonded to 9 Ir, and to N of the species", "r²SCAN": -0.15, "RPBE": -0.16, "PBEsol": -0.15}], "agreement": {"margin": 0.1, "all methods": {"on_each_member's_sign": {"agree": 4, "disagree": 0}, "on_each_pair's_order": {"agree": 1, "disagree": 0, "too_close_to_tell": 5}}, "RPBE against r²SCAN": {"on_each_member's_sign": {"agree": 4, "disagree": 0}, "on_each_pair's_order": {"agree": 1, "disagree": 0, "too_close_to_tell": 5}, "mean_difference": -0.0025, "mean_absolute_difference_as_percent_of_the_mean_size": 1.2, "mean_absolute_difference_in_changes_between_members_as_percent_of_their_mean_size": null}, "PBEsol against r²SCAN": {"on_each_member's_sign": {"agree": 4, "disagree": 0}, "on_each_pair's_order": {"agree": 1, "disagree": 0, "too_close_to_tell": 5}, "mean_difference": -0.0025, "mean_absolute_difference_as_percent_of_the_mean_size": 3.7, "mean_absolute_difference_in_changes_between_members_as_percent_of_their_mean_size": null}}}, {"quantity": "N 1s binding energy from the Fermi level, in eV", "methods_and_checks": ["Plane-wave PAW DFT in VASP 6.6.1, as the difference of total energies with and without a core hole, corrected on a surface for the hole's periodic images. Each functional takes the same structure, which r²SCAN+rVV10 in our DFT code relaxed, mostly from a learned potential's proposal. Each element's binding energies are tied to one measured line, so the functionals' agreement on their size shows little, and it's their changes between members that test them. The runs have a frozen core, and on our test molecules r²SCAN's 2p shifts of Al, Si, P and S were on average 6 to 7% larger than all-electron PySCF's, by up to 0.6 eV, and some metals' were off by as large a share or more. A small shift whose initial- and final-state parts nearly cancel can be off by a larger one. A member with unlike atoms of an element gives the sort that its note names. Unless the quantity names an element, that atom can be of another element from one member to the next, as the one that binds comes first. Outside metals each face has its own zero, its vacuum level, so a change of binding energy between faces includes that of their potentials, and spectra wouldn't show it as it stands. Members can differ in their site and coverage, and their own records have the known errors."], "members": [{"member": "NH₃", "note": "1s of N in NH2, bonded to 2 H, and to 2 Ir of the surface", "r²SCAN": 398.38, "RPBE": 398.47, "PBEsol": 398.54}, {"member": "N₂H₄", "note": "1s of N in H3N2, bonded to H and N, and to 2 Ir of the surface", "r²SCAN": 399.65, "RPBE": 399.7, "PBEsol": 399.84}], "agreement": {"margin": 0.1, "all methods": {"on_each_member's_sign": {"agree": 2, "disagree": 0}, "on_each_pair's_order": {"agree": 1, "disagree": 0}}, "RPBE against r²SCAN": {"on_each_member's_sign": {"agree": 2, "disagree": 0}, "on_each_pair's_order": {"agree": 1, "disagree": 0}, "mean_difference": 0.07, "mean_absolute_difference_as_percent_of_the_mean_size": 0.0, "mean_absolute_difference_in_changes_between_members_as_percent_of_their_mean_size": 3.1}, "PBEsol against r²SCAN": {"on_each_member's_sign": {"agree": 2, "disagree": 0}, "on_each_pair's_order": {"agree": 1, "disagree": 0}, "mean_difference": 0.175, "mean_absolute_difference_as_percent_of_the_mean_size": 0.0, "mean_absolute_difference_in_changes_between_members_as_percent_of_their_mean_size": 2.4}}}]}